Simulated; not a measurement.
{"formula": "Na3NdEr2Te6", "space_group": "C2/m", "property": "effective masses", "method": {"name": "r²SCAN+rVV10 without spin–orbit coupling or phonons, as the bare bands' conductivity masses, averaged over each edge's carriers at 300 K", "program": "Our DFT code and BoltzTraP2 26.3.1", "known_error": "We have no test with 4f electrons in the core, and in our tests against HSE06 with spin–orbit coupling, r²SCAN's mean masses were 8% off for the electrons of 12 semiconductors and 13% off for the holes of nine, which were mostly too light."}, "notes": ["A carrier's mass is the harmonic mean over directions.", "The distance to the next band is the least at one k-point, among the states within 0.1 eV of the edge.", "Spin–orbit coupling on its heavy atoms can change the masses markedly.", "Real 4f levels, which are left out, can lie within the gap, and then take the place of a band edge.", "Coordinates of k are in the reciprocal axes of the conventional cell.", "The remaining notes are on the crystal's structure and ground state.", "Nd and Er are calculated as trivalent, with their 4f electrons held in the core, so those moments and levels are left out. Their PAW files are pslibrary's, regenerated with an added f projector that was set by agreement with VASP.", "The gap in r²SCAN+rVV10 is typically 20 to 30% too narrow, by our tests.", "With spin–orbit coupling a gap in r²SCAN+rVV10 is usually too narrow, so it needn't be nearer the real one than the gap without.", "The ground state's values with spin–orbit coupling are our DFT code's without it, plus the changes that VASP finds in r²SCAN, since our DFT code can't add it with our PAW files that hold 4f electrons in the core."], "caution": "The crystal's structure or ground state is in some doubt; see the notes after the results.", "structure": {"cell": {"a": 7.638, "b": 13.233, "c": 7.852, "beta": 108.95}, "sites": [["Na", "2a", 0, 0, 0], ["Na", "4g", 0, 0.3368, 0], ["Nd", "2d", 0, 0.5, 0.5], ["Er", "4h", 0, 0.1672, 0.5], ["Te", "4i", 0.2353, 0, 0.736], ["Te", "8j", 0.2506, 0.3285, 0.7365]], "relaxed_in": "r²SCAN+rVV10", "starting_structure": "a calculated one from the Alexandria database"}, "values": {"electron_mass_mₑ": 0.45, "electron_masses_by_direction_mₑ": {"along a": 0.4, "along b": 0.4, "normal to the ab plane": 0.62}, "electron_density_of_states_mass_mₑ": 1.3, "effective_density_of_conduction_states_at_300_K_per_cm3": 3.5e+19, "conduction_bottom_at": "zone-boundary point k = (0.5, 0.5, −0.5)", "distance_to_the_next_conduction_band_eV": 0.29, "hole_mass_mₑ": 0.53, "hole_masses_by_direction_mₑ": {"along a": 0.38, "along b": 0.38, "normal to the ab plane": 2.3}, "hole_density_of_states_mass_mₑ": 1.0, "effective_density_of_valence_states_at_300_K_per_cm3": 2.6e+19, "valence_top_at": "Γ", "distance_to_the_next_valence_band_eV": 0.0}, "ground_state": {"method": "r²SCAN+rVV10", "program": "our DFT code", "energy_above_hull_meV_per_atom": 3, "magnetic_order_without_4f_moments": "none"}, "notes_on_the_results": {"notes": ["Two bands meet at the valence top, to within 5 meV.", "The remaining notes are on the crystal's structure and ground state.", "The ground state's band edges weren't searched for again with spin–orbit coupling, so its gap with that may be too wide."]}, "run_times": {"this_property": ["Our DFT code, r²SCAN+rVV10 single point with band energies, 6 runs (12 atoms, 3×3×3 k-mesh): from 9 s (bands at 53 k-points) to 28 s (bands at 265 k-points) on 16 vCPUs, summing to 1.7 min.", "BoltzTraP2, band interpolation and Boltzmann transport (12 atoms, 6 bands, 755 irreducible k-points): 35 s on 4 vCPUs (AMD EPYC).", "Together these used 30 vCPU-minutes."]}}